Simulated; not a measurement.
{"formula": "Ca3FeN3", "space_group": "P6_3/m", "property": "magnetic ground state among collinear orders", "method": {"name": "r²SCAN", "program": "dft", "known_error": "On metals of V to Ni other than oxides and halides in our tests, it told rightly whether a magnet has a net moment or is an antiferromagnet in 82 of 96, made strong magnets' net moments 14% too large on average, and gave moments to 13 of 22 that have no magnetic order. Its competing phases and elements may have used one too. Put on one zero, their energies agreed within 0.13 meV per atom in nine of ten, but about one magnetic run in fifty ended in another state."}, "notes": ["The moments are spins alone, and a site's is that within a sphere whose radius is about 0.4 of its atom's shortest bond.", "r²SCAN can give a metal moments that are too large, or that the real one lacks, and can choose the wrong order."], "caution": "Some of these results are doubtful; see the notes after them.", "values": {"magnetic_order": "antiferromagnetic", "kind_of_order_is_decided_in_this_method": true, "net_moment_μB_per_formula_unit": 0.0, "site_moments_μB": {"Fe": [1.9, -1.9], "N": [0.05, -0.05]}, "list_of_orders": [{"order": "the ground state's order (spins opposed in all of the Fe–Fe pairs at 4.83 Å and none at 7.17 Å)", "energy_meV_per_magnetic_atom": -62}, {"order": "spins opposed in 1/3 of the Fe–Fe pairs at 4.83 Å and 2/3 at 7.17 Å", "energy_meV_per_magnetic_atom": -30}, {"order": "spins opposed in half of the Fe–Fe pairs at 4.83 Å and none at 7.17 Å", "energy_meV_per_magnetic_atom": -28}, {"order": "spins opposed in 2/3 of the Fe–Fe pairs at 4.83 Å and 2/3 at 7.17 Å", "energy_meV_per_magnetic_atom": -23}, {"order": "parallel spins", "energy_meV_per_magnetic_atom": 0}]}, "structure": {"cell": {"a": 7.166, "c": 4.963}, "sites": [["Ca", "6h", 0.3597, 0.0844, 0.25], ["Fe", "2c", "1/3", "2/3", 0.25], ["N", "6h", 0.1045, 0.6969, 0.25]], "relaxed_in": "r²SCAN", "starting_structure": "a calculated one from the Materials Project"}, "ground_state": {"method": "r²SCAN", "program": "dft", "energy_above_hull_meV_per_atom": 0}, "notes_on_the_results": {"notes": ["By their coarse meshes of k-points, the list's energies can be several meV off.", "Spins are opposed in all of the Fe–Fe pairs at 4.82 Å and in none at 4.96 Å. The spins form alternating (001) layers, 2.5 Å apart.", "This is the lowest state found from 14 collinear starts. The list's distances and energies, per Fe, are from rougher runs with fewer k-points, on the structure relaxed from parallel spins. With the two compared states relaxed and with the full k-points, this state lies 64 meV per Fe below parallel spins. The list leaves out further states, from −17.9 up.", "The Fe ions lie on a symmetry axis and, by a rough count from the net moment, may have their d level partly filled. Uniform strains that split it led to no clearly lower state, but no run started from a Jahn–Teller distortion that alternates from ion to ion. So r²SCAN could have missed a gap that needs such a distortion, or an order of the orbitals or charges.", "The ground state's bands, in r²SCAN, touch or overlap only slightly, and that functional can close a real gap."]}}